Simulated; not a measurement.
{"series": "P on Hf's site in monoclinic HfO2, at each charge, as a scatterer of heat", "what_changes": "the charge", "about": "These values are gathered from the members' own records, and the series may have further members that aren't given here. A pair of members is compared in the methods that have both. The methods disagree on it if two put it in opposite orders, each by more than any stated margin, and it's otherwise too close to tell if one is within that margin. Signs are counted likewise. A percentage is null where the mean size is within the margin. Agreement between methods doesn't show that they're right.", "quantities": [{"quantity": "the thermal resistivity that 1e20 defects per cm³ add at 300 K, in m K/kW", "methods_and_checks": ["Each value is from VASP's force constants in that method, our T-matrix for one defect, and phono3py's Boltzmann equation, with our own sum over the three lowest branches. HSE06 and PBEsol take part of their force constants from r²SCAN, so the three aren't independent. Scattering by free carriers is left out, and for dopants that give them the measured added resistivity is typically four times r²SCAN's. For other impurities r²SCAN's is typically off by a factor of 1.6, either way. Both missed our pass mark of 1.5. Defects nearly always lower the conductivity, so the tally of signs says little here."], "members": [{"member": "a charge of +1", "note": "In r²SCAN the guest has moved 0.7 Å off the site of the Hf that it replaces, so it isn't a plain substitution.", "r²SCAN": 35.9, "HSE06": 37.1, "PBEsol": 35.7}, {"member": "a charge of −1", "note": "In r²SCAN the guest has moved 0.6 Å off the site of the Hf that it replaces, so it isn't a plain substitution.", "r²SCAN": 14.6, "HSE06": 14.6, "PBEsol": 13.7}], "agreement": {"all methods": {"on_each_member's_sign": {"agree": 2, "disagree": 0}, "on_each_pair's_order": {"agree": 1, "disagree": 0}}, "HSE06 against r²SCAN": {"on_each_member's_sign": {"agree": 2, "disagree": 0}, "on_each_pair's_order": {"agree": 1, "disagree": 0}, "mean_difference": 0.6, "mean_absolute_difference_as_percent_of_the_mean_size": 2.4, "mean_absolute_difference_in_changes_between_members_as_percent_of_their_mean_size": 5.6}, "PBEsol against r²SCAN": {"on_each_member's_sign": {"agree": 2, "disagree": 0}, "on_each_pair's_order": {"agree": 1, "disagree": 0}, "mean_difference": -0.55, "mean_absolute_difference_as_percent_of_the_mean_size": 2.2, "mean_absolute_difference_in_changes_between_members_as_percent_of_their_mean_size": 3.3}}}, {"quantity": "the fall in the conductivity, as a mean over directions, at 300 K with 1e20 defects per cm³, in per cent", "methods_and_checks": ["Each value is from VASP's force constants in that method, our T-matrix for one defect, and phono3py's Boltzmann equation, with our own sum over the three lowest branches. HSE06 and PBEsol take part of their force constants from r²SCAN, so the three aren't independent. Scattering by free carriers is left out, and for dopants that give them the measured added resistivity is typically four times r²SCAN's. For other impurities r²SCAN's is typically off by a factor of 1.6, either way. Both missed our pass mark of 1.5. Defects nearly always lower the conductivity, so the tally of signs says little here."], "members": [{"member": "a charge of +1", "note": "In r²SCAN the guest has moved 0.7 Å off the site of the Hf that it replaces, so it isn't a plain substitution.", "r²SCAN": 32.0, "HSE06": 32.6, "PBEsol": 32.1}, {"member": "a charge of −1", "note": "In r²SCAN the guest has moved 0.6 Å off the site of the Hf that it replaces, so it isn't a plain substitution.", "r²SCAN": 16.0, "HSE06": 16.0, "PBEsol": 15.3}], "agreement": {"margin": 1.0, "all methods": {"on_each_member's_sign": {"agree": 2, "disagree": 0}, "on_each_pair's_order": {"agree": 1, "disagree": 0}}, "HSE06 against r²SCAN": {"on_each_member's_sign": {"agree": 2, "disagree": 0}, "on_each_pair's_order": {"agree": 1, "disagree": 0}, "mean_difference": 0.3, "mean_absolute_difference_as_percent_of_the_mean_size": 1.3, "mean_absolute_difference_in_changes_between_members_as_percent_of_their_mean_size": 3.8}, "PBEsol against r²SCAN": {"on_each_member's_sign": {"agree": 2, "disagree": 0}, "on_each_pair's_order": {"agree": 1, "disagree": 0}, "mean_difference": -0.3, "mean_absolute_difference_as_percent_of_the_mean_size": 1.7, "mean_absolute_difference_in_changes_between_members_as_percent_of_their_mean_size": 5.0}}}, {"quantity": "the guest's mean stiffness against being moved alone, as a change in per cent from that of the atom that it replaces", "methods_and_checks": ["Each value is from VASP's force constants in that method, our T-matrix for one defect, and phono3py's Boltzmann equation, with our own sum over the three lowest branches. HSE06 and PBEsol take part of their force constants from r²SCAN, so the three aren't independent. Scattering by free carriers is left out, and for dopants that give them the measured added resistivity is typically four times r²SCAN's. For other impurities r²SCAN's is typically off by a factor of 1.6, either way. Both missed our pass mark of 1.5."], "members": [{"member": "a charge of +1", "note": "In r²SCAN the guest has moved 0.7 Å off the site of the Hf that it replaces, so it isn't a plain substitution.", "r²SCAN": 125.0, "HSE06": 133.0, "PBEsol": 113.0}, {"member": "a charge of −1", "note": "In r²SCAN the guest has moved 0.6 Å off the site of the Hf that it replaces, so it isn't a plain substitution.", "r²SCAN": 11.0, "HSE06": 16.0, "PBEsol": 2.0}], "agreement": {"margin": 2.0, "all methods": {"on_each_member's_sign": {"agree": 1, "disagree": 0, "too_close_to_tell": 1}, "on_each_pair's_order": {"agree": 1, "disagree": 0}}, "HSE06 against r²SCAN": {"on_each_member's_sign": {"agree": 2, "disagree": 0}, "on_each_pair's_order": {"agree": 1, "disagree": 0}, "mean_difference": 6.5, "mean_absolute_difference_as_percent_of_the_mean_size": 9.6, "mean_absolute_difference_in_changes_between_members_as_percent_of_their_mean_size": 2.6}, "PBEsol against r²SCAN": {"on_each_member's_sign": {"agree": 1, "disagree": 0, "too_close_to_tell": 1}, "on_each_pair's_order": {"agree": 1, "disagree": 0}, "mean_difference": -10.5, "mean_absolute_difference_as_percent_of_the_mean_size": 15.4, "mean_absolute_difference_in_changes_between_members_as_percent_of_their_mean_size": 2.6}}}]}